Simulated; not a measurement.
{"formula": "Ag2CuSbTe4", "space_group": "I-42m", "property": "orbital make-up of the electronic states", "method": {"name": "r²SCAN+rVV10, with Löwdin's projections of the states", "program": "our DFT code", "known_error": "In our tests on 61 crystals, our DFT code and VASP agreed within 0.05 eV on a centre and 1 point on a share nine times in ten, but another choice of orbitals often changes a share by 10 to 60% of itself, and typically moves a centre by 0.1 eV, or by 0.3 for an early metal's d and 0.7 for a metal's p."}, "notes": ["Our DFT code projects the states on free atoms' orbitals, made orthogonal by Löwdin's method, and our own script averages over energy, so counts and shares are approximate.", "A shell's centre is the mean energy of the middle 80% of its filled states, over all its element's atoms, and its marks are the means around their 10% and 90% points. Its count includes its share of the bonds, so a formally empty shell has one too.", "Energies are from the Fermi level, and states are counted down to −12 eV, or −17 for Sb 5s, Sb 5p, Te 5s and Te 5p. A shell may have gaps between its marks, so its centre is a mean and needn't be a level. Weight in a distant band can pull a mark far out, and the centre too.", "Densities of states are of both spins, and are converged to about 5%, except beside narrow peaks and in dips. Those at the Fermi level are averaged over about 0.1 eV, so beside a steep edge they take in its tail.", "The rest of the states lies in shells that aren't named, such as most elements' outer s, or in no orbital, as between the atoms. Most metals' empty p shells aren't projected on, so their neighbours' counts and shares take in part of that weight.", "These states are calculated without spin–orbit coupling, which would split Sb 5p and Te 5p."], "structure": {"cell": {"a": 6.198, "c": 12.793}, "sites": [["Ag", "4d", 0, 0.5, 0.25], ["Cu", "2a", 0, 0, 0], ["Sb", "2b", 0, 0, 0.5], ["Te", "8i", 0.2304, 0.2304, 0.1226]], "relaxed_in": "r²SCAN+rVV10", "starting_structure": "a calculated one from the Alexandria database"}, "values": {"filled_shells": {"Ag 4d": {"electrons_per_atom": 9.9, "centre_eV": -4.31, "lower_mark_eV": -5.0, "upper_mark_eV": -2.6}, "Cu 3d": {"electrons_per_atom": 9.8, "centre_eV": -2.62, "lower_mark_eV": -3.8, "upper_mark_eV": -1.4}, "Sb 5s": {"electrons_per_atom": 1.7, "centre_eV": -10.27, "lower_mark_eV": -12.8, "upper_mark_eV": -5.9}, "Sb 5p": {"electrons_per_atom": 2.8, "centre_eV": null, "lower_mark_eV": null, "upper_mark_eV": -1.9}, "Te 5s": {"electrons_per_atom": 1.8, "centre_eV": -11.53, "lower_mark_eV": -12.6, "upper_mark_eV": -7.0}, "Te 5p": {"electrons_per_atom": 4.5, "centre_eV": -3.0, "lower_mark_eV": -5.2, "upper_mark_eV": -0.6}}, "states_at_the_fermi_level_per_eV_per_atom": 0.32, "mean_states_per_eV_per_atom_in_ranges_from_the_fermi_level": {"−1.5 to 0 eV": 0.64, "−0.3 to 0 eV": 0.39, "0 to 0.3 eV": 0.38, "0 to 1.5 eV": 0.2}, "shares_at_the_fermi_level_percent": {"Te 5p": 70, "Cu 3d": 9, "Ag 4d": 8, "Sb 5s": 6, "Sb 5p": 3, "Te 5s": 1, "the rest": 4}, "states_at_the_fermi_level_per_eV_per_atom_of_its_element": {"Ag 4d": 0.099, "Cu 3d": 0.22, "Sb 5s": 0.16, "Sb 5p": 0.067, "Te 5s": 0.008, "Te 5p": 0.45}}, "ground_state": {"method": "r²SCAN+rVV10", "program": "our DFT code", "energy_above_hull_meV_per_atom": 78, "magnetic_order": "none"}, "notes_on_the_results": {"notes": ["Part of Sb 5p lies far down, among the s bands, which pull its lower mark down to −9.9 eV, and can pull its centre too, which comes out at −4.37 eV, so neither is given as a value.", "Within 1.5 eV of the Fermi level the density of states, per eV and atom and averaged over about 0.1 eV, is highest (0.95) at −1.35 eV. Within 1.5 eV of the Fermi level it is lowest (0.023) at +0.95 eV."]}, "run_times": {"this_property": ["Our DFT code, r²SCAN+rVV10 single point with density of states (8 atoms, 7×7×7 k-mesh, 12×12×12 k-mesh for the density of states): 42 s on 16 vCPUs (Intel Xeon)."]}}